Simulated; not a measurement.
{"formula": "Tl2ThI4Br2", "space_group": "C2/m", "property": "refractive index and optical absorption", "method": {"name": "r²SCAN+rVV10 by independent particles, moved to HSE06's gap, without excitons, local fields, phonons or spin–orbit coupling", "program": "dft", "known_error": "In our tests on 54 crystals with direct gaps over 1.2 eV, it missed the refractive index measured below the gap by 3% on average, while Abbe numbers were about a quarter too high, and absorption near the edge was often only half the measured."}, "notes": ["If p, d or f levels of Tl and I form a band edge, spin–orbit coupling mixes them, which can brighten a weak or forbidden transition, though not one that parity forbids, and can shrink the spread between polarisations.", "The onsets share the error of HSE06's gap. In our tests on ten halides of Tl or Pb, HSE06 without spin–orbit coupling missed the measured gap by 0.3 eV on average, either way.", "In our tests on five halides of Tl or Pb, HSE06's gap with the coupling was 0.4 to 1.0 eV narrower than the measured one.", "Coordinates of k are in the reciprocal axes of the conventional cell.", "The remaining notes are on the crystal's structure and ground state.", "Without spin–orbit coupling, the gap in r²SCAN+rVV10 of a halide of Tl or Pb is typically about 10% too narrow.", "With spin–orbit coupling a gap in r²SCAN+rVV10 is usually too narrow, so it needn't be nearer the real one than the gap without."], "caution": "Some of these results are doubtful; see the notes after them.", "structure": {"cell": {"a": 13.425, "b": 8.23, "c": 8.213, "beta": 126.2}, "sites": [["Tl", "4i", 0.2387, 0, 0.728], ["Th", "2a", 0, 0, 0], ["I", "8j", 0.0531, 0.2591, 0.3115], ["Br", "4i", 0.2499, 0, 0.1509]], "relaxed_in": "r²SCAN+rVV10", "starting_structure": "a calculated one from the Alexandria database"}, "values": {"refractive_index_at_long_wavelengths": 2.15, "electronic_permittivity": 4.63, "refractive_index_at_589_nm": 2.25, "refractive_index_at_589_nm_by_polarisation": {"at 22° from a": 2.21, "along b": 2.26, "at 14° from c": 2.29}, "birefringence_at_long_wavelengths": 0.068, "birefringence_at_589_nm": 0.084, "abbe_number": 15, "onset_of_direct_absorption_at_1_per_μm_eV": 3.92, "onset_above_band_gap_eV": 0.33, "onset_of_direct_absorption_at_10_per_μm_eV": 4.23, "direct_absorption_at_589_nm_per_μm": 0, "efficiency_of_an_ideal_solar_cell_0.5_μm_thick_by_direct_absorption_percent": 0.1}, "ground_state": {"method": "r²SCAN+rVV10", "program": "dft", "energy_above_hull_meV_per_atom": 41, "magnetic_order": "none"}, "notes_on_the_results": {"notes": ["Every transition is moved up by 0.50 eV, which makes the least direct gap 3.80 eV, as in HSE06. The band gap in HSE06 is 3.59 eV, and without phonons nothing is absorbed between the two.", "The transition across r²SCAN+rVV10's least direct gap, at the zone-boundary point k = (1, 0, 0), is forbidden or nearly so: its Kane energy 2|p|²/m is under 0.01 eV. The first transition at that point whose mean Kane energy is 1 eV or more lies 0.27 eV higher.", "Some polarisation reaches 1 per μm at 3.88 eV, and at 4.14 eV all of them do, a spread of 0.26 eV. The first polarisation lies along b and the last at 6° from c, 90° apart.", "Up to 11 eV, the mean ε₂, smoothed by 0.1 eV, has peaks of 7.8 at 5.1 eV, 7.5 at 6.0 eV, 5.1 at 7.3 eV and 3.8 at 9.0 eV.", "Spin–orbit coupling, which is left out, narrows the least direct gap by 0.45 eV, and may move the onsets by as much."]}, "run_times": {"this_property": ["HSE06 single point with band energies (9 atoms, 16 k-points, bands at 5 k-points): 31 s on 16 vCPUs (Intel Xeon).", "r²SCAN+rVV10 single point with independent-particle optics (9 atoms, 48 k-points, 134 bands, k·p interpolation between the k-points): 3.1 min on 4 vCPUs (Intel Xeon).", "r²SCAN+rVV10 single point with independent-particle optics (9 atoms, 48 k-points, 1 k-point for the optics, 36 empty bands): 72 s on 4 vCPUs (Intel Xeon).", "Together these used 25 vCPU-minutes."]}}